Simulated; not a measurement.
{"formula": "La2CoAu", "space_group": "R-3m", "property": "Bader charges", "method": {"name": "r²SCAN, with Bader's analysis of the density", "program": "our DFT code", "known_error": "In our tests on over 100 crystals, our DFT code's and VASP's mean charges of an element differed by 0.01 e in the median, and by about 0.3 e at most, in perchlorates, where our DFT code's match a calculation with all the electrons."}, "notes": ["A Bader charge is not an oxidation state: in a salt it's usually smaller, and in an alloy it also counts how the atoms share the space.", "Our own script averages the atoms' charges, and gives any maximum of the density on a bond between two like atoms of a non-metal or metalloid to those atoms.", "Electrons between the atoms, as in an electride, count as an atom's unless the density has a maximum there.", "The values leave out spin–orbit coupling.", "The remaining notes are on the crystal's structure and ground state.", "r²SCAN puts the magnetic metals Cr, Fe and Co too low in energy beside many of their compounds, so one that has been made can seem unstable, most of all where that element is among its competing phases."], "caution": "The crystal's structure or ground state is in some doubt; see the notes after the results.", "structure": {"cell": {"a": 4.08, "c": 21.887}, "sites": [["La", "6c", 0, 0, 0.2633], ["Co", "3a", 0, 0, 0], ["Au", "3b", 0, 0, 0.5]], "relaxed_in": "r²SCAN", "starting_structure": "a calculated one from the Alexandria database"}, "values": {"mean_charges_e": {"La": 1.25, "Co": -1.36, "Au": -1.13}, "mean_basin_volumes_Å3": {"La": 23.9, "Co": 24.1, "Au": 33.4}}, "ground_state": {"method": "r²SCAN", "program": "our DFT code", "energy_above_hull_meV_per_atom": 191, "magnetic_order": "none"}, "notes_on_the_results": {"notes": ["The remaining notes are on the crystal's structure and ground state.", "Another structure of this formula, one built by analogy in space group Fm-3m, lies 29 meV per atom below the crystal."]}, "run_times": {"this_property": ["Our DFT code, r²SCAN single point with Bader charges (4 atoms, 2,048 k-points): 63 s on 4 vCPUs (Intel Xeon)."]}}